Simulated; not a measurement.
{"material": "amorphous Ti₀.₉La₀.₁O₁.₉₅ on GaN", "family": "amorphous insulators on GaN and silicon carbide", "design": {"channel": "GaN", "host": "Ti", "guest": "La", "share": 0.1, "nitrogen": 0}, "what": "band alignment of amorphous Ti₀.₉La₀.₁O₁.₉₅ on GaN(0001)", "method": "The line-up is the mean of 10 stacks in r²SCAN, and the insulator's edges are the median of 6 vibrating cells in dielectric-dependent PBE0. All were quenched with the learned potential PET-MAD. The channel's edges are HSE06's, with spin–orbit coupling. The code is our DFT code, but for the channel's lattice and spin–orbit shift and the permittivity, which are VASP's. The interfaces are abrupt, with no interlayer. A stack has a gap if r²SCAN gives it over 0.3 eV at its one k-point. The others are averaged in, and the barriers are unsound if they are the majority. VASP is version 6.6.1, in our patched build r9 for the channel, and our patched build r10 for the permittivity. Stacks and cells of the glass are tested by their structures, with limits of our own, and those that fail are left out of the means. A stack fails if no chain of bonds leads through its insulator, if it holds a molecule of N₂, or if it partly crystallised. A cell of the glass fails for either of the last two reasons, and also counts as partly crystallised if neighbouring cations' bond-order vectors q₆ overlap by over 0.5 on average. One with a bond between two anions is also run in r²SCAN on 2×2×2 k-points, and fails unless it has a gap of at least 0.5 eV there. Any that fail several tests are counted under only one. The method's own check against measurements was made without these tests. In 5 of the 6 cells of the glass that count, the conduction edge passes over a different number of empty levels in the snapshot than at rest, so its shift with the vibrations is partly a change of level. PET-MAD gives forces in two ways, as the gradient of its energy and by a quicker direct prediction, which needn't agree with it. The glass alone was quenched with the gradient. The stacks, and the glasses in the method's own check against measurements, were quenched with the direct forces. On average, the middles of the stacks' films are 92% as dense as the glass. The optical permittivity is from r²SCAN in VASP.", "check_against_measurements": {"summary": "Barriers for holes were compared with 18 photoemission values from three groups, mostly of simple oxides on GaN. A change of insulator within one group's values was 0.63 eV off, against 1.03 eV for predicting no change, but among the metal oxides alone it was hardly better than predicting no change. Barriers for electrons failed the same check (1.6 eV off, no better than no change), and oxynitrides, the interface's own dipole and the other properties are unchecked.", "properties": {"barrier for holes": {"bar": "missed, with an error in a change of 0.63 eV, where 0.5 was allowed and predicting no change gives 1.03", "least_change_taken_as_resolved": "0.65 eV"}}, "failed": {"barrier for electrons": "an error in a change of 1.63 eV, against a bar of 0.50 and 1.60 for predicting no change"}}, "known_limit": "Against 12 measured cases on GaN and SiC, ten of this method's conduction edges were within about 0.8 eV, as often high as low. MgO's was about 3 eV too low, and that of an oxide of Al and Ti 1.5 eV too high. So a change in the barrier for electrons between insulators was no better than predicting none.", "caveats": ["By our own rule, a cell is partly crystallised if its cations' strongest Bragg peak is over half a perfect crystal's. Glassy ones have 0.15 to 0.4 of it, and some lie between.", "The hybrid's gaps of these glasses can miss those of real films by about 2 eV either way. Silica's is 9.9 eV against a measured 8.9 (Afanas'ev and Stesmans, 2000), and MgO's barriers on GaN are 2.3 eV for holes and 0.1 for electrons, against a measured 1.2 and 2.8 (Supardan and colleagues, 2019)."], "against_photoemission": "This very pair wasn't compared. In the check's TiO₂ on GaN, the insulator's conduction edge over the channel's valence edge is 0.53 eV above one group's measured value, and the barrier for holes is 0.34 eV above one group's measured value. This design may miss by another amount.", "percent_of_stacks_with_a_gap": 100.0, "channel_gap_ev": 3.154, "values": {"electron_barrier_ev": 0.819, "hole_barrier_ev": 0.888, "insulator_gap_ev": 4.861, "density_g_cm3": 3.689, "optical_permittivity": 4.467}, "standard_errors_of_sampling": {"electron_barrier_ev": 0.089, "hole_barrier_ev": 0.087, "insulator_gap_ev": 0.121, "density_g_cm3": 0.069, "optical_permittivity": 0.083}, "tests_of_the_structures": {"stacks": {"calculated": 10, "passed": 10}, "cells_of_the_glass": {"calculated": 6, "passed": 6}}, "definitions": "The barrier for holes is the channel's valence edge less the insulator's, and that for electrons is the insulator's conduction edge less the channel's. By our own rule, the glass's valence edge passes over one filled level for every 20 anions, which in oxides usually puts it 0.2 to 0.7 eV under the highest, and with nitrogen can put it further. Its conduction edge passes over up to as many empty levels that are spread over fewer than ten atoms.", "run_times": ["r²SCAN and HSE06 on the channel's crystal in our DFT code (4 atoms): 11 s on 16 vCPUs (Intel Xeon).", "melt and quench of the insulator on the channel with PET-MAD, 10 runs (286 atoms): 755 to 1,679 s each on 16 vCPUs (AMD EPYC, Intel Xeon).", "r²SCAN relaxation of the stack in our DFT code, 10 runs (376 atoms): 482 to 861 s each on 16 vCPUs (AMD EPYC, Intel Xeon).", "melt, quench and vibrations of the glass with PET-MAD, on its energy's gradient, 6 runs (103 atoms): 3,712 to 4,238 s each on 4 vCPUs (AMD EPYC).", "r²SCAN relaxation of the glass in our DFT code, 6 runs (103 atoms): 164 to 595 s each on 16 vCPUs (AMD EPYC, Intel Xeon).", "levels of the glass in our DFT code, once with HSE06 and twice with dielectric-dependent PBE0, 6 runs (103 atoms): 295 to 743 s each on 16 vCPUs (AMD EPYC, Intel Xeon)."]}